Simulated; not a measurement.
{"film": "amorphous In–Ga–Zn oxide (In:Ga:Zn = 1:2:1)", "defect": "one F in place of an O", "series": "F atoms in place of O in amorphous In–Ga–Zn oxide (In:Ga:Zn = 1:2:1), from site to site", "method": "Plane-wave PAW DFT in our DFT code, at the one k-point (¼, ¼, ¼) and at the film's own fixed lattice. r²SCAN found the structures, with the middle of a smooth cutoff at 330 eV in the searches and then at 540 eV. HSE06, DD-PBE0 and HISS are single points at those structures, at 510 eV. DD-PBE0 has 1/ε∞ = 0.287 of exact exchange, by the film's calculated ε∞, and HISS is a double range-separated hybrid. An even number of electrons was relaxed without spin, and then tested for a lower magnetic state in r²SCAN, but not in the hybrids. \"HSE06, relaxed\" is no single point, but has each structure converged again in HSE06. At each charge DFT relaxed starting structures about the site. Where a first round of those gave a form of the wanted sort, with an even number of electrons, a learned potential proposed more. The lowest form of that sort was taken, which needn't be the lowest in the cell. Where hops were searched, it then settled, step by step, into any lower minimum that it reaches with its charge kept, either over less than 0.2 eV or, if that minimum is no hop away, by a way no higher than its lowest hop. The film wasn't annealed about it. At +1 it's the ion F⁻ at the chosen O's site, or within 2.5 Å of it. At −1, r²SCAN searched for a form that traps two further electrons on metals, of which one lies within 4.2 Å of that site or of the ion. Where there is none, or the level (+1/−1) lies over the conduction edge, it's a shallow donor as far as this search shows, and any such trap is at most metastable. Its starts had the ion at or beside its site, so that form and level are for an ion that has had no time to diffuse away. Parting into a neutral vacancy and a distant ion is often lower, and is estimated apart, where both were calculated. That adds the vacancy's formation energy to that of the added ion that is its cell's lowest in r²SCAN, with no interaction or barrier. Charge 0 wasn't searched, since all three traps of one electron that we tested gave it to the band in a larger cell. A formation energy has the Fermi level at the same method's conduction edge, counts F from ½F₂ and O from ½O₂ at rest, and has Kumagai and Oba's correction for a charge's images. A level (q/q′) is the Fermi level at which those charges' lowest forms tie. Unless they say otherwise, levels are counted from the same method's conduction edge in the perfect cell, with its atoms at rest, so a positive one is in the band. The valence edge is that cell's highest filled level, and a level under it means that the holes would rather be in the band. Two charges' forms may lie at different places, and what is calculated from both then includes the energy of that move. The edges are from a 2×2×2 mesh through Γ. Electrons that spread over more than a quarter of the atoms are the band's, and give no value. Atoms' charges and spins, lengths and harmonic wavenumbers are r²SCAN's, the last with all but the defect's own atoms held. A free energy adds the ideal gases, those atoms' modes and an O₂'s spin states, less the chosen O's three modes for each O of the film that those atoms include or replace, and no other change in the film's vibrations or edges. To see whether the glass itself had relaxed, each of r²SCAN's forms was undone and relaxed, which can miss a gain. A form one hop away wasn't, and may include one. It's the end of a hop that was recorded, and others may end lower. In, Ga and Zn count as bonded to O, F or N within 2.65, 2.35 and 2.5 Å, and to Cl within 0.35 more. Two anions are bonded within 2.1 Å, or 2.3 with Cl. A metal's count of O leaves out an added O₂. Its bond to O is broken or made if it passes that length by 0.15 Å on both sides. Coordinates are in Å from the middle of the defect's anions, or from the O that has most of a lone hole, as are a form's distances to the chosen site and to other forms. The film's change leaves out any atom that is added or taken out, with its bonds.", "film's_making": "The film is modelled by 8 cubic, periodic and stoichiometric cells of 171 atoms, with no surface and no hydrogen of their own. A learned potential cooled each from a melt, at 10 K/ps from 1,900 to 700 K, at no pressure. r²SCAN relaxed the cells to zero pressure, though a cube keeps a shear stress of about 1 GPa, and aged them: it put a vacancy (neutral, and +2) or a proton at each O, or a hydride beside each metal atom, relaxed, undid that and relaxed again, and kept any form that was over 0.04 eV lower with no O–O or metal–metal bond. A wider search can still find lower ones. A sputtered or ALD film isn't made so, and its structure may differ.", "known_errors": "At 30 sites of ten such defects in three compositions, r²SCAN's search was repeated with up to twice the starts and other random shakes. Of their 55 forms, 51 kept their energy within 0.05 eV. The other four differed by 0.3 to 0.5 eV (20 to 35% of r²SCAN's mean gap), two each way, so a search can miss a lower form. The two that fell were among the five traps beside F or Cl, so the level (+1/−1) may well be too high, there by 0.15 eV. In cells four times as large, relaxed again in r²SCAN at the lower cutoff and with no new search, 55 formation energies moved by 0.13 eV, and 39 levels by 0.12 (root mean squares; both about 9% of that gap). Those of charged added O, of two holes and of two trapped electrons moved by up to 0.5. At the same structures, 16 r²SCAN levels differed in VASP by 0.04 eV, and 47 formation energies by 0.08 (root mean squares; 3 and 6% of that gap). From each method's conduction edge, 27 two-electron levels of added O, and of N, F or Cl in an O's place, lay on average 0.60 eV higher in r²SCAN than in the RPA with G₀W₀'s edge, and 0.42 higher in HSE06 (20 and 14% of G₀W₀'s gap). DD-PBE0's and HISS's differed from the RPA's by 2 and 4% of it (root mean squares).", "lab_check": "No energy or level of this defect in an amorphous film was compared with a measurement, so those and their trends with composition are unchecked. In crystals, the enthalpies of making ZnF₂ and GaF₃ from their metals' oxides and F₂, with O₂ given off, were compared with measured ones, at 298 K and with r²SCAN's harmonic modes. HSE06's were 2.5% off (0.05 eV for each F; a root mean square), within our bar of 0.2 eV, r²SCAN's and DD-PBE0's 3%, and HISS's 6%. In crystalline In₂O₃ and ZnO, r²SCAN's search found no form that traps further electrons. That agrees with measured films of In₂O₃ and (Mg,Zn)O, in which F is a shallow donor, though most of their F gives no carrier. HSE06's gap of amorphous InGaZnO₄ is 21% under measured ones, and DD-PBE0's and HISS's are 8 to 9% over.", "cell": {"atoms": "In18 Ga36 Zn18 O99", "side_Å": 12.93, "film's_density_g/cm³": 5.66}, "site": "cell 8, site 91 (InZn2), an O that was chosen at random, apart from its cell's others", "that_O_in_the_perfect_film": {"its_metals_(and_how_many_O_each_has)": "Zn at 1.87 Å (4 O), Zn at 1.91 Å (4 O), In at 1.99 Å (5 O)", "Bader_charge_e": -1.25, "electron's_potential_energy_over_the_mean_at_O_eV": 0.3, "atoms_within_3.5_Å_of_it_xyz": "O 0.00 0.00 0.00; Zn -1.47 -0.33 -1.11; Zn -0.53 1.35 1.24; In 1.61 -1.18 0.04; O -2.53 1.24 -0.55; O -0.12 0.33 2.95; O 0.07 2.99 0.36; O 1.31 -1.61 -2.20; O 1.80 1.59 -2.05; Ga 1.32 2.95 -0.97; O 2.23 -1.62 2.04; O -0.65 -2.72 2.04; O 3.35 -0.40 -0.85; O -1.37 -0.07 -3.21"}, "cell's_gap_eV": {"r²SCAN": 1.71, "HSE06": 2.87, "DD-PBE0": 3.94, "HISS": 3.82, "HSE06, relaxed": 2.92}, "calculated_static_permittivity_in_the_correction": 12.2, "charges": [{"charge": "+1", "starting_structures": "35", "it_is": "a fluoride ion", "its_anions": [{"atom": "F", "its_metals_(and_how_many_O_each_has)": "Zn at 2.00 Å (3 O), Zn at 2.05 Å (3 O), In at 2.14 Å (5 O)", "Bader_charge_e": -0.77}], "from_the_chosen_site_Å": 0.14, "film's_change": {"furthest_move": "O by 0.99 Å", "move_over_0.5_Å": "1 O and 1 Zn", "bonds_broken": "1 Zn–O", "bonds_made": "1 In–O"}, "atoms_within_3.5_Å_xyz": "F 0.00 0.00 0.00; Zn -1.59 -0.45 -1.12; Zn -0.59 1.39 1.39; In 1.49 -1.52 0.22; O -2.52 1.10 -0.44; O 0.01 2.89 0.38; O -0.14 0.20 2.91; O -0.02 -2.55 1.44; O 1.16 -1.76 -2.04; O 1.65 1.43 -1.99; Ga 1.28 2.84 -0.93; O 3.17 -0.54 -0.70; O -1.41 -0.20 -3.15", "its_own_atoms'_wavenumbers_cm⁻¹": [400, 326, 194], "formation_energy_eV": {"r²SCAN": -0.86, "HSE06": -0.55, "DD-PBE0": -0.1, "HISS": -0.11, "HSE06, relaxed": -0.52}, "of_which_the_images'_correction_in_r²SCAN_eV": 0.13, "to_add_for_a_free_energy_eV": {"against": "1 bar of F₂ and 0.2 bar of O₂", "100 °C": -0.05}}, {"charge": "−1", "starting_structures": "35, of which 14 shared their charge with a band, or had no bond to hold it", "it_is": "a fluoride ion, with two electrons trapped near it", "its_anions": [{"atom": "F", "its_metals_(and_how_many_O_each_has)": "Zn at 2.15 Å (3 O), In at 2.17 Å (3 O)", "Bader_charge_e": -0.81}], "trapped_electrons": {"of_the_highest_filled_level": "Zn with 3 O has 22% (and gains 0.50 e), In with 3 O has 20% (and gains 0.57 e)", "closest_of_those_metals": "Zn–In at 2.64 Å, against 3.39 in the perfect film"}, "from_the_chosen_site_Å": 2.05, "film's_change": {"furthest_move": "Zn by 1.00 Å", "move_over_0.5_Å": "2 Zn, 6 O and 1 In", "bonds_broken": "2 In–O and 1 Zn–O", "bonds_made": "1 In–O and 3 Zn–O"}, "atoms_within_3.5_Å_xyz": "F 0.00 0.00 0.00; Zn -2.06 0.31 0.53; In -0.49 -1.98 -0.74; Ga -0.25 1.78 -1.60; O 1.35 2.09 -0.64; O -1.70 1.91 -0.50; O 0.24 0.41 -2.73; O 1.69 -1.62 -1.57; O -1.71 -0.81 2.12; O 1.26 1.02 2.36; In 2.49 0.38 -1.40; Zn 1.01 2.53 1.22; O 0.33 -2.89 0.97; O 3.36 -0.12 0.39; In -0.36 0.29 3.38", "its_own_atoms'_wavenumbers_cm⁻¹": [354, 247, 208], "trapped_electrons'_Kohn–Sham_level_from_the_conduction_edge_eV": {"r²SCAN": -1.06, "HSE06": -1.75, "DD-PBE0": -2.7, "HISS": -2.33, "HSE06, relaxed": -1.8}, "formation_energy_eV": {"r²SCAN": -0.07, "HSE06": -0.19, "DD-PBE0": -0.6, "HISS": -0.29, "HSE06, relaxed": -0.23}, "of_which_the_images'_correction_in_r²SCAN_eV": 0.08, "to_add_for_a_free_energy_eV": {"against": "1 bar of F₂ and 0.2 bar of O₂"}}], "between_the_charges'_forms_in_r²SCAN_Å": {"+1 and −1": 2.0}, "levels_from_the_conduction_edge_eV": {"(+1/−1)": {"r²SCAN": 0.39, "HSE06": 0.18, "DD-PBE0": -0.25, "HISS": -0.09, "HSE06, relaxed": 0.15}}, "stablest_of_these_charges_at_the_conduction_edge,_before_any_hop": {"r²SCAN": "+1", "HSE06": "+1", "DD-PBE0": "−1", "HISS": "−1", "HSE06, relaxed": "+1"}, "those_methods_agree_on_it": false, "formation_energy_of_this_site's_bare_vacancy,_before_any_settling_elsewhere,_by_charge_eV": {"+2": {"r²SCAN": 3.92, "HSE06": 4.21, "DD-PBE0": 5.15, "HISS": 5.19, "HSE06, relaxed": 4.25}, "0": {"r²SCAN": 3.28, "HSE06": 3.07, "DD-PBE0": 3.13, "HISS": 3.42, "HSE06, relaxed": 3.07}}, "energy_of_filling_it_from_½F₂,_with_electrons_at_the_conduction_edge_eV": {"from charge 0 to +1": {"r²SCAN": -4.14, "HSE06": -3.62, "DD-PBE0": -3.23, "HISS": -3.53, "HSE06, relaxed": -3.59}, "from charge +2 to +1": {"r²SCAN": -4.78, "HSE06": -4.76, "DD-PBE0": -5.25, "HISS": -5.3, "HSE06, relaxed": -4.77}}, "if_it_parts_into_that_vacancy_and_a_distant_ion": {"added_ions_compared_in_this_cell": 2, "formation_energy_of_the_lowest_at_−1_eV": {"r²SCAN": -3.47, "HSE06": -3.47, "DD-PBE0": -3.96, "HISS": -4.02, "HSE06, relaxed": -3.49}, "its_sum_with_the_neutral_vacancy's_eV": {"r²SCAN": -0.19, "HSE06": -0.4, "DD-PBE0": -0.83, "HISS": -0.6, "HSE06, relaxed": -0.43}, "that_sum_over_the_searched_form_at_−1_eV": {"r²SCAN": -0.12, "HSE06": -0.21, "DD-PBE0": -0.23, "HISS": -0.31, "HSE06, relaxed": -0.2}, "level_(+1/−1)_with_that_sum,_from_the_conduction_edge_eV": {"r²SCAN": 0.33, "HSE06": 0.07, "DD-PBE0": -0.36, "HISS": -0.25, "HSE06, relaxed": 0.05}}, "notes": ["At charge −1 the ion lies 2.0 Å from its site, so that form may be better seen as an added ion near a neutral vacancy.", "At charge −1, the film doesn't go back once the defect is undone, but in r²SCAN stays 0.09 eV over where it began.", "In r²SCAN, HSE06 and relaxed HSE06 it's a shallow donor here, unless the ion can leave its site behind, and this form at −1 is at most metastable."], "note_on_the_runs": "A run of rough relaxations has up to four, with the time of all and the steps of the longest.", "run_times": ["rough r²SCAN relaxations of a search, in our DFT code, 30 runs (171 atoms): 96 to 3,279 s each on 4 vCPUs (AMD EPYC, Intel Xeon).", "relaxations with a learned potential, and not DFT (171 atoms): 5 s on one shared H100.", "r²SCAN relaxation and single point, in our DFT code, 5 runs (171 atoms): 171 to 603 s each on 8 vCPUs (AMD EPYC, Intel Xeon).", "single points in HSE06, DD-PBE0, HISS, with the search for lower states, in our DFT code, 2 runs (171 atoms): 41 to 53 s each on one H100.", "HSE06 relaxation and single point, in our DFT code, 2 runs (171 atoms): 23 to 37 s each on one H100.", "r²SCAN force constants by finite differences, in our DFT code, 3 runs (171 atoms): 267 to 1,235 s each on 8 vCPUs (AMD EPYC, Intel Xeon).", "the molecule F₂ in each method, with its modes, in our DFT code (2 atoms): 127 s on 8 vCPUs (AMD EPYC).", "the molecule O₂ in each method, in our DFT code (2 atoms): 88 s on one H200.", "rough r²SCAN relaxations of a search, in our DFT code (171 atoms): 32 s on 8 vCPUs (AMD EPYC).", "single points in HSE06, DD-PBE0, HISS, with the search for lower states, in our DFT code (171 atoms): 49 s on one H200.", "HSE06 relaxation and single point, in our DFT code (171 atoms): 24 s on one H200.", "single points in r²SCAN, HSE06, DD-PBE0, HISS, with the search for lower states, in our DFT code (171 atoms): 123 s on one H200.", "single points in HSE06, with the search for lower states, in our DFT code (171 atoms): 39 s on one H200."]}